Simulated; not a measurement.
{"formula": "Hf(AsO4)F", "space_group": "C2/m", "property": "elastic stiffness", "method": {"name": "r²SCAN, from the stresses under strains of about 1% with the atoms relaxed, at 0 K", "program": "dft", "known_error": "In our tests of r²SCAN on semiconductors and insulators without moments, the bulk modulus was typically 6% from the measured one (167 crystals), and the shear modulus 4%, mostly too high (57)."}, "notes": ["The constants are the independent ones, in Voigt's notation, with x along a and y in the plane of a and b.", "The first three moduli are a polycrystal's, as Hill's means of Reuss's and Voigt's bounds, and they give the sound speeds and the Debye temperature. The hydrostatic bulk modulus is a single crystal's, in the limit of zero pressure. The minimum conductivity is Cahill's estimate of what vibrations alone would carry in the same solid fully disordered, at high temperature, and isn't the crystal's.", "An elastically stable crystal can still have unstable vibrations.", "The values leave out spin–orbit coupling.", "The remaining notes are on the crystal's structure and ground state.", "The gap in r²SCAN is typically 20 to 30% too narrow, by our tests."], "structure": {"cell": {"a": 8.796, "b": 6.658, "c": 6.416, "beta": 107.49}, "sites": [["Hf", "4i", 0.2153, 0, 0.1179], ["As", "4i", 0.3503, 0, 0.7064], ["O", "4i", 0.2308, 0, 0.4533], ["O", "4i", 0.4565, 0, 0.2644], ["O", "8j", 0.1962, 0.3142, 0.1401], ["F", "4i", 0.0239, 0, 0.8335]], "relaxed_in": "r²SCAN", "starting_structure": "a calculated one from the Alexandria database"}, "values": {"bulk_modulus_GPa": 129, "shear_modulus_GPa": 58.3, "young_modulus_GPa": 152, "poisson_ratio": 0.3, "elastically_stable": true, "elastic_constants_GPa": {"C11": 226, "C12": 52.5, "C13": 110, "C22": 292, "C23": 53.2, "C33": 253, "C44": 28.9, "C55": 71.8, "C66": 42.5, "C15": 37.6, "C25": 4.0, "C35": 31.2, "C46": -2.8}, "density_g_per_cm3": 6.24, "hydrostatic_bulk_modulus_GPa": 125, "bulk_modulus_bounds_GPa": [125, 134], "shear_modulus_bounds_GPa": [50.9, 65.6], "universal_anisotropy_index": 1.5, "bulk_over_shear_modulus": 2.21, "young_moduli_along_x_y_z_GPa": [166, 275, 194], "linear_compressibilities_along_x_y_z_per_TPa": [3.15, 2.46, 2.42], "longitudinal_sound_speed_km_per_s": 5.76, "transverse_sound_speed_km_per_s": 3.06, "mean_sound_speed_km_per_s": 3.42, "debye_temperature_K": 435, "minimum_lattice_thermal_conductivity_W_per_m_K": 1.2}, "ground_state": {"method": "r²SCAN", "program": "dft", "energy_above_hull_meV_per_atom": 0, "magnetic_order": "none"}, "run_times": {"this_property": ["r²SCAN relaxation in a fixed cell for the elastic constants, 9 runs (14 atoms, 147 k-points): from 10 s (2 steps) to 27 s (6 steps) on 16 vCPUs (AMD EPYC), summing to 2.8 min."]}}